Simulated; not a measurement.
{"formula": "Mg2Mn3O8", "space_group": "Pmn2_1", "property": "relaxed structure and formation energy", "method": {"name": "r²SCAN+U (U = 1.7 eV on Mn)", "program": "dft", "known_error": "On oxides and halides with a U in our tests, it missed measured formation enthalpies by 0.03 eV per atom and volumes by 1% on average. Its competing phases and elements may have used any of our builds. Put on one zero, their energies agreed within 0.13 meV per atom in nine of ten, but about one magnetic run in fifty ended in another state."}, "notes": ["A learned potential took the relaxation's first steps, and DFT finished it. No distortion of lower symmetry was looked for, except any that an order of spins or orbitals brings, so the crystal may be unstable against one.", "The hull is built from a list of measured and predicted phases of these elements, in the same method. Most of those were relaxed by a learned potential and then loosely by DFT, which in a few left the potential's cell as it was.", "The energies of the metals with a U, and of O₂, F₂ and Cl₂, each have a shift that is fitted to measured formation enthalpies.", "A label such as Mg1 counts that element's sites, in the structure's order.", "The formation energy is relative to hcp Mg, Mn's fitted energy and O₂'s fitted energy.", "The relaxed crystal is itself among the listed phases, one from the Materials Project.", "In our tests on oxides, the gap in r²SCAN with a U missed measured ones by 0.5 eV on average, and was about as often too wide as too narrow.", "r²SCAN+U can choose the wrong magnetic order, or give one to a crystal that really has none."], "structure": {"cell": {"a": 5.762, "b": 4.894, "c": 9.37}, "sites": [["Mg", "2a", 0, 0.1759, 0], ["Mg", "2a", 0, 0.1825, 0.4038], ["Mn", "2a", 0, 0.8172, 0.681], ["Mn", "4b", 0.2403, 0.6748, 0.184], ["O", "2a", 0, 0.1504, 0.7893], ["O", "2a", 0, 0.4856, 0.5754], ["O", "2a", 0, 0.5499, 0.0713], ["O", "2a", 0, 0.8202, 0.2911], ["O", "4b", 0.2207, 0.0095, 0.5647], ["O", "4b", 0.2368, 0.6486, 0.7863]], "relaxed_in": "r²SCAN+U (U = 1.7 eV on Mn)", "before_relaxation": {"source": "a calculated one from the Alexandria database", "space_group": "Pmn2_1", "cell": {"a": 5.864, "b": 4.984, "c": 9.474}, "sites": [["Mg", "2a", 0, 0.173, 0], ["Mg", "2a", 0, 0.1797, 0.4003], ["Mn", "2a", 0, 0.8199, 0.6786], ["Mn", "4b", 0.241, 0.6725, 0.1817], ["O", "2a", 0, 0.1526, 0.788], ["O", "2a", 0, 0.4868, 0.573], ["O", "2a", 0, 0.548, 0.0677], ["O", "2a", 0, 0.8184, 0.2891], ["O", "4b", 0.2202, 0.0121, 0.5613], ["O", "4b", 0.2377, 0.6513, 0.7842]]}}, "values": {"formation_energy_eV_per_atom": -2.265, "energy_above_hull_meV_per_atom": 0, "band_gap_eV": 2.17, "gap_is_direct": false, "least_direct_gap_eV": 2.22, "density_g_per_cm3": 4.29, "volume_Å3_per_atom": 10.16, "magnetic_order": "ferromagnetic", "kind_of_order_is_decided_in_this_method": true, "net_moment_μB_per_formula_unit": 9.0, "dimensions_of_bonding": 3, "is_polar": true, "nearest_neighbours_Å": {"Mn–O": 1.85, "Mg–O": 1.94}, "neighbours": {"Mg1": "4 O (2 at 1.94, 1 at 1.95 and 1 at 1.98 Å) [MgO₄ tetrahedron, angles 106 to 114°]", "Mg2": "6 O at 2.05 to 2.19 Å [MgO₆ octahedron, angles 73 to 97°]", "Mn1 and Mn2": "6 O at 1.85 to 1.99 Å [MnO₆ octahedron, angles 82 to 98°]", "O1 and O2": "3 Mn at 1.90 to 1.99 Å and 1 Mg at 1.98 to 2.19 Å", "O3, O4 and O6": "2 Mn at 1.85 to 1.88 Å and 1 Mg at 1.95 to 2.06 Å", "O5": "2 Mn at 1.92 Å and 2 Mg at 1.94 and 2.15 Å"}, "shortest_distances_of_other_pairs_Å": {"Mn–Mn": 2.77, "Mg–Mn": 3.1, "Mg–Mg": 3.49}, "lowest_mixture_of_other_formulas": [{"formula": "MgMnO3", "space_group": "R-3", "share_of_atoms": 0.769, "formation_energy_eV_per_atom": -2.39, "structure_is_from": "the Materials Project"}, {"formula": "MnO2", "space_group": "P4_2/mnm", "share_of_atoms": 0.231, "formation_energy_eV_per_atom": -1.836, "structure_is_from": "the Materials Project"}], "energy_above_that_mixture_meV_per_atom": -3}, "notes_on_the_results": {"notes": ["Through its 4 O, Mg1 shares corners with 2 Mg (Mg–O–Mg 117°) and 9 Mn. Through its 6 O, Mg2 shares edges with 3 Mn, and corners with 2 Mg (Mg–O–Mg 117°) and 7 Mn. Through its 6 O, Mn1 shares edges with 1 Mg and 4 Mn, and corners with 6 Mg. Through its 6 O, Mn2 shares edges with 1 Mg and 4 Mn, and corners with 5 Mg.", "Another structure of this formula, one built by analogy with a form of Ca₂Pt₃O₈, in space group R-3m, lies 5 meV per atom below the crystal, which counts as a tie, and has nearly the same volume.", "Occupations of the d shells' natural orbitals, out of 1 for each spin, with U = 1.7 eV on Mn: Mn1, majority 0.99 × 3, 0.51, 0.47 and minority 0.33, 0.32, 0.15, 0.11, 0.10; Mn2, majority 0.99 × 3, 0.49, 0.48 and minority 0.33, 0.32, 0.14 × 2, 0.10.", "The band gap is indirect, from a point near k = (0.3, 0.5, 0) to a point near k = (0.47, 0.33, 0). At their nearest, the two edges' k-points lie 0.28 Å⁻¹ apart. Both edges of the gap belong to the majority spin. The least direct gap within one spin lies at a point near k = (0.42, 0.39, 0). Here k is in the reciprocal axes of the conventional cell."]}, "run_times": {"relaxation_and_ground_state": ["The learned potential PET-OMat, first guess at the structure, which DFT may not use (26 atoms): 10 s on 4 vCPUs (AMD EPYC).", "r²SCAN+U single point, 17 runs: from 16 s (26 atoms, 24 k-points, spin-polarised, light settings) to 41 s (52 atoms, 12 k-points, spin-polarised, light settings) on 4 vCPUs, summing to 7.7 min.", "r²SCAN+U single point, 12 runs (spin-polarised): from 6 s (26 atoms, 24 k-points, light settings) to 31 s (26 atoms, 144 k-points) on 16 vCPUs, summing to 2.7 min.", "r²SCAN+U relaxation (26 atoms, 36 k-points, spin-polarised, 6 steps): 22 s on 16 vCPUs (AMD EPYC).", "r²SCAN+U single point with band energies, 3 runs (26 atoms, 144 k-points, spin-polarised): from 24 s (bands at 17 k-points) to 61 s (bands at 48 k-points) on 16 vCPUs (AMD EPYC), summing to 2.2 min.", "Together these used 1.9 vCPU-hours."]}}